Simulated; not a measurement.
{"formula": "CuMg30MnO32", "space_group": "P4/mmm", "property": "refractive index and optical absorption", "method": {"name": "r²SCAN+U by independent particles, moved to HSE06's gap, without excitons, local fields, phonons or spin–orbit coupling", "program": "dft", "known_error": "We have no test on magnets, and in our tests on 54 other crystals with direct gaps over 1.2 eV, it missed the refractive index measured below the gap by 3% on average."}, "notes": ["The onsets share the error of HSE06's gap. In our tests on 44 magnetic insulators of 3d metals, HSE06 missed the measured gap, mostly an edge of absorption, by 0.7 eV on average, and was usually too wide.", "The remaining notes are on the crystal's structure and ground state.", "r²SCAN binds monovalent Cu in oxides too weakly against divalent Cu and the metal, by about 0.1 eV for each Cu atom in our test against measurement. So it makes Cu₂O unstable against CuO and Cu, though the real one is stable.", "r²SCAN+U can choose the wrong magnetic order, or give one to a crystal that really has none."], "caution": "Some of these results are doubtful; see the notes after them.", "values": {"refractive_index_at_long_wavelengths": 1.78, "electronic_permittivity": 3.18, "refractive_index_at_589_nm": 2.08, "refractive_index_at_589_nm_by_polarisation": {"across c": 1.72, "along c": 2.65}, "birefringence_at_long_wavelengths": 0.251, "birefringence_at_589_nm": 0.937, "abbe_number": null, "onset_of_direct_absorption_at_1_per_μm_eV": 2.26, "onset_above_band_gap_eV": 0.21, "onset_of_direct_absorption_at_10_per_μm_eV": 2.3, "direct_absorption_at_589_nm_per_μm": 0.084, "efficiency_of_an_ideal_solar_cell_0.5_μm_thick_by_direct_absorption_percent": 14.3}, "structure": {"cell": {"a": 8.444, "c": 8.39}, "sites": [["Cu", "1a", 0, 0, 0], ["Mg", "1c", 0.5, 0.5, 0], ["Mg", "1d", 0.5, 0.5, 0.5], ["Mg", "2e", 0, 0.5, 0.5], ["Mg", "2f", 0, 0.5, 0], ["Mg", "4j", 0.2493, 0.2493, 0], ["Mg", "4k", 0.2509, 0.2509, 0.5], ["Mg", "8s", 0.2516, 0, 0.2473], ["Mg", "8t", 0.2501, 0.5, 0.2495], ["Mn", "1b", 0, 0, 0.5], ["O", "2g", 0, 0, 0.2436], ["O", "2h", 0.5, 0.5, 0.2503], ["O", "4i", 0, 0.5, 0.2507], ["O", "4l", 0.2578, 0, 0], ["O", "4m", 0.2539, 0, 0.5], ["O", "4n", 0.2509, 0.5, 0], ["O", "4o", 0.2505, 0.5, 0.5], ["O", "8r", 0.2494, 0.2494, 0.2502]], "relaxed_in": "r²SCAN+U (U = 1.7 eV on Mn)", "starting_structure": "a calculated one from the Materials Project"}, "ground_state": {"method": "r²SCAN+U", "program": "dft", "energy_above_hull_meV_per_atom": 17, "magnetic_order": "ferrimagnetic", "kind_of_order_is_decided_in_this_method": false}, "notes_on_the_results": {"notes": ["Every transition is moved up by 1.43 eV, which makes the least direct gap 2.08 eV, as in HSE06. The band gap in HSE06 is 2.05 eV, and without phonons nothing is absorbed between the two. The calculated cell is nearly 32 copies of a smaller one, whose bands it folds together, so the least direct gap here may be an indirect gap of that smaller cell.", "The transition across r²SCAN+U's least direct gap, at Z in this cell's folded zone, is forbidden or nearly so: its Kane energy 2|p|²/m is under 0.01 eV. The first transition at that point whose mean Kane energy is 1 eV or more lies 0.25 eV higher.", "Some polarisation reaches 1 per μm at 2.25 eV, and each has done so by 4.00 eV. But they don't all reach it at once until 4.97 eV. By axis, it is first reached at 4.00 eV across c and 2.25 eV along c.", "Up to 9 eV, the mean ε₂, smoothed by 0.1 eV, has peaks of 3.2 at 2.4 eV and 0.20 at 5.1 eV.", "Light of 589 nm lies above the direct gap, so the index there is the real part of a complex one, which we haven't tested and which can change fast with the wavelength. The mean index doesn't rise from 656 nm to 486, where it is 1.93 and 1.29, so it has no Abbe number.", "Sunlight (AM1.5G) offers 13.6 mA/cm² above the band gap of 2.05 eV, of which a film 500 nm thick on a mirror, with no reflection at its front, absorbs 9.0. With only the radiative loss of a perfect absorber with that gap, a film's efficiency would be 14.3%. That is as uncertain as the absorption near the edge.", "The shift exceeds the gap that it corrects, so the strength of the absorption near the edge is uncertain. Where that absorption is strong, the index is uncertain too, even at long wavelengths. In a magnet one shift for all transitions is crude, and those within an ion's own shell, which colour many such crystals, are missing.", "The remaining notes are on the crystal's structure and ground state.", "The magnetic order is undecided, since the lowest states are too close to rank with confidence.", "The crystal has moments on Cu, which has no U, and in our tests on such compounds the gap in r²SCAN+U was typically a third of HSE06's."]}, "run_times": {"this_property": ["HSE06 single point with band energies (64 atoms, 8 k-points, bands at 3 k-points, spin-polarised): 56 s on 32 vCPUs (Intel Xeon).", "r²SCAN+U single point with independent-particle optics (64 atoms, 96 k-points, 48-point k-mesh for the optics, 419 bands, k·p interpolation between the k-points, spin-polarised): 2.2 min on 16 vCPUs (AMD EPYC).", "r²SCAN+U single point with independent-particle optics (64 atoms, 96 k-points, 1 k-point for the optics, 81 empty bands, spin-polarised): 2.3 min on 16 vCPUs (Intel Xeon).", "Together these used 1.7 vCPU-hours."]}}